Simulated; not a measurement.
{"formula": "BiNiPaO6", "space_group": "P312", "property": "relaxed structure and formation energy", "method": {"name": "r²SCAN+U (U = 2.4 eV on Ni)", "program": "dft", "known_error": "On oxides and halides with a U in our tests, it missed measured formation enthalpies by 0.03 eV per atom and volumes by 1% on average."}, "notes": ["A learned potential took the relaxation's first steps, and DFT finished it. No distortion of lower symmetry was looked for, except any that an order of spins or orbitals brings, so the crystal may be unstable against one.", "The values with spin–orbit coupling rest on a further run, with no atom moved and the spins started along c. All the others leave it out. With Pa to Cm we haven't tested the coupling's effect on the formation energy against measurement, and it can differ much between functionals and between programs.", "The hull is built from a list of measured and predicted phases of these elements, in the same method. Most of those were relaxed by a learned potential and then loosely by DFT, which in a few left the potential's cell as it was.", "The energies of the metals with a U, and of O₂, F₂ and Cl₂, each have a shift that is fitted to measured formation enthalpies.", "Through its 6 O, Bi shares edges with 3 Ni, and corners with 6 Pa. Through its 6 O, Ni shares edges with 3 Bi, and corners with 6 Pa. Through its 6 O, Pa shares corners with 6 Bi and 6 Ni.", "Our list of phases has no other structure of this formula, so none was compared.", "Few compounds of Pa have been made, so a missing competing phase is likelier than usual.", "Protactinium has no stable isotope, so this crystal is radioactive.", "Its gap is called direct or indirect in the zone of the magnetic cell, which is twice as large as the crystal's primitive cell and folds its bands.", "In our tests on oxides of divalent Mn or Ni, the gap in r²SCAN with a U was mostly too narrow, by up to 1.8 eV.", "r²SCAN+U can choose the wrong magnetic order, or give one to a crystal that really has none."], "structure": {"cell": {"a": 5.272, "c": 4.856}, "sites": [["Bi", "1a", 0, 0, 0], ["Ni", "1c", "1/3", "2/3", 0], ["Pa", "1f", "2/3", "1/3", 0.5], ["O", "6l", 0.0074, 0.3372, 0.7631]], "relaxed_in": "r²SCAN+U (U = 2.4 eV on Ni)", "before_relaxation": {"source": "a calculated one from the Alexandria database", "space_group": "P312", "cell": {"a": 5.333, "c": 4.892}, "sites": [["Bi", "1a", 0, 0, 0], ["Ni", "1c", "1/3", "2/3", 0], ["Pa", "1f", "2/3", "1/3", 0.5], ["O", "6l", 0.0065, 0.3394, 0.7607]]}}, "values": {"formation_energy_eV_per_atom": -2.179, "energy_above_hull_meV_per_atom": 61, "band_gap_eV": 1.86, "gap_is_direct": false, "least_direct_gap_eV": 1.92, "density_g_per_cm3": 8.45, "volume_Å3_per_atom": 12.99, "magnetic_order": "antiferromagnetic", "kind_of_order_is_decided_in_this_method": true, "net_moment_μB_per_formula_unit": 0.0, "formation_energy_with_spin_orbit_eV_per_atom": -2.139, "band_gap_with_spin_orbit_eV": 1.8, "dimensions_of_bonding": 3, "is_polar": false, "nearest_neighbours_Å": {"Ni–O": 2.08, "Bi–O": 2.1, "Pa–O": 2.2}, "neighbours": {"Bi": "6 O at 2.10 Å [BiO₆ octahedron, angles 86 to 93°]", "Ni": "6 O at 2.08 Å [NiO₆ octahedron]", "Pa": "6 O at 2.20 Å [PaO₆ octahedron]", "O": "1 Ni at 2.08 Å, 1 Bi at 2.10 Å and 1 Pa at 2.20 Å"}, "shortest_distances_of_other_pairs_Å": {"Bi–Ni": 3.04, "Bi–Pa": 3.89, "Ni–Pa": 3.89}, "lowest_mixture_of_other_formulas": [{"formula": "BiPaO4", "space_group": "R-3m", "share_of_atoms": 0.667, "formation_energy_eV_per_atom": -2.943, "structure_is_from": "our own calculations"}, {"formula": "Ni7O8", "space_group": "Fm-3m", "share_of_atoms": 0.238, "formation_energy_eV_per_atom": -1.166, "structure_is_from": "our own calculations"}, {"formula": "O2", "share_of_atoms": 0.095}], "energy_above_that_mixture_meV_per_atom": 61}, "notes_on_the_results": {"notes": ["The lowest orders that were compared lie within 1 meV per magnetic atom of each other, so in this method the crystal would order only below about 10 K, if at all, unless other pairs of spins couple more strongly.", "The formation energy is relative to rhombohedral Bi, Ni's fitted energy, tetragonal Pa and O₂'s fitted energy.", "Occupations of the d shells' natural orbitals, out of 1 for each spin, with U = 2.4 eV on Ni: Ni, majority 1.00, 0.99 × 4 and minority 0.99 × 3, 0.15 × 2."]}, "run_times": {"relaxation_and_ground_state": ["The learned potential PET-OMat, first guess at the structure, which DFT may not use (9 atoms): 9 s on 4 vCPUs (AMD EPYC).", "r²SCAN+U single point, 10 runs: from 16 s (9 atoms, 96 k-points, light settings) to 81 s (9 atoms, 384 k-points, spin-polarised) on 4 vCPUs (Intel Xeon), summing to 6.2 min.", "r²SCAN+U single point, 2 runs (spin-polarised): 49 s (36 atoms, 48 k-points, light settings) and 60 s (18 atoms, 192 k-points) on 16 vCPUs (Intel Xeon).", "r²SCAN+U relaxation (9 atoms, 96 k-points, spin-polarised, 5 steps): 1.8 min on 4 vCPUs (Intel Xeon).", "r²SCAN+U single point with band energies, 3 runs (18 atoms, 192 k-points, spin-polarised): from 24 s (bands at 32 k-points) to 90 s (bands at 34 k-points) on 16 vCPUs, summing to 2.4 min.", "r²SCAN+U single point with band energies (18 atoms, 30 k-points, bands at 13 k-points, spin-polarised): 82 s on 4 vCPUs (Intel Xeon).", "r²SCAN+U+SOC single point with band energies (18 atoms, 30 k-points, bands at 13 k-points): 34 s on 16 vCPUs (AMD EPYC).", "Together these used 1.9 vCPU-hours."]}}